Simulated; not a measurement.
{"formula": "AgCuZrS3", "space_group": "Pnma", "property": "orbital make-up of the electronic states", "method": {"name": "r²SCAN, with Löwdin's projections of the states", "program": "our DFT code", "known_error": "In our tests on 61 crystals, our DFT code and VASP agreed within 0.05 eV on a centre and 1 point on a share nine times in ten, but another choice of orbitals often changes a share by 10 to 60% of itself, and typically moves a centre by 0.1 eV, or by 0.3 for an early metal's d and 0.7 for a metal's p."}, "notes": ["Our DFT code projects the states on free atoms' orbitals, made orthogonal by Löwdin's method, and our own script averages over energy, so counts and shares are approximate.", "A shell's centre is the mean energy of the middle 80% of its filled states, over all its element's atoms, and its marks are the means around their 10% and 90% points. Its count includes its share of the bonds, so a formally empty shell has one too.", "Energies are from the valence-band top, and states are counted down to −12 eV, or −17 for Zr 4d and S 3p. A shell may have gaps between its marks, so its centre is a mean and needn't be a level. Weight in a distant band can pull a mark far out, and the centre too.", "The shares of the highest filled and the lowest empty state are means over any states that are degenerate with them. Those within 0.3 eV can differ, since a flatter band nearby can outweigh that state.", "The rest of the states lies in shells that aren't named, such as most elements' outer s, or in no orbital, as between the atoms. Most metals' empty p shells aren't projected on, so their neighbours' counts and shares take in part of that weight.", "The remaining notes are on the crystal's structure and ground state.", "r²SCAN puts Cu's and Ag's filled d levels too high, so such a compound's gap is typically 0.6 to 1.1 eV too narrow, and can close."], "caution": "The crystal's structure or ground state is in some doubt; see the notes after the results.", "values": {"filled_shells": {"Ag 4d": {"electrons_per_atom": 9.8, "centre_eV": -3.77, "lower_mark_eV": -5.1, "upper_mark_eV": -2.2}, "Cu 3d": {"electrons_per_atom": 9.6, "centre_eV": -2.55, "lower_mark_eV": -4.2, "upper_mark_eV": -1.0}, "Zr 4d": {"electrons_per_atom": 2.7, "centre_eV": null, "lower_mark_eV": null, "upper_mark_eV": -1.4}, "S 3p": {"electrons_per_atom": 4.8, "centre_eV": -3.45, "lower_mark_eV": -5.5, "upper_mark_eV": -0.9}}, "shares_within_0.3_eV_of_the_valence_band_top_percent": {"S 3p": 57, "Cu 3d": 34, "Zr 4d": 5, "Ag 4d": 2, "the rest": 2}, "shares_within_0.3_eV_of_the_conduction_band_bottom_percent": {"Zr 4d": 74, "S 3p": 14, "Ag 4d": 2, "Cu 3d": 2, "the rest": 9}, "shares_of_the_highest_filled_state_percent": {"S 3p": 63, "Cu 3d": 31, "Zr 4d": 2, "Ag 4d": 2, "the rest": 2}, "shares_of_the_lowest_empty_state_percent": {"Zr 4d": 78, "S 3p": 11, "Ag 4d": 1, "Cu 3d": 1, "the rest": 9}}, "structure": {"cell": {"a": 9.858, "b": 3.727, "c": 13.179}, "sites": [["Ag", "4c", 0.1851, 0.25, 0.0395], ["Cu", "4c", 0.3538, 0.25, 0.7005], ["Zr", "4c", 0.381, 0.25, 0.2461], ["S", "4c", 0.1496, 0.25, 0.6113], ["S", "4c", 0.1407, 0.25, 0.3084], ["S", "4c", 0.5622, 0.25, 0.6232]], "relaxed_in": "r²SCAN", "starting_structure": "a calculated one from the Open Quantum Materials Database"}, "ground_state": {"method": "r²SCAN", "program": "our DFT code", "energy_above_hull_meV_per_atom": 5, "magnetic_order": "none"}, "notes_on_the_results": {"notes": ["Part of Zr 4d lies far down, among the s bands, which pull its lower mark down to −10.4 eV, and can pull its centre too, which comes out at −4.01 eV, so neither is given as a value.", "The remaining notes are on the crystal's structure and ground state.", "The crystal's relaxation moved far from the starting structure."]}, "run_times": {"this_property": ["Our DFT code, r²SCAN single point with density of states (24 atoms, 72 k-points, 450-point k-mesh for the density of states): 1.9 min on 16 vCPUs (Intel Xeon)."]}}